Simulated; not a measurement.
{"formula": "GdZn3As3", "space_group": "P6_3/mmc", "property": "altermagnetism and spin splitting", "method": {"name": "r²SCAN", "program": "dft", "known_error": "Its classing of a given order agreed with a second analysis for all 137 antiferromagnets in our tests, so it is as sure as the calculated order and structure."}, "notes": ["These values belong to the calculated collinear order, which may well not be the real one, and another order would have others.", "The remaining notes are on the crystal's structure and ground state.", "r²SCAN can choose the wrong magnetic order, or give one to a crystal that really has none."], "caution": "The crystal's structure or ground state is in some doubt; see the notes after the results.", "values": {"is_altermagnet": false, "largest_spin_moment_within_a_sphere_μB": 7.0, "best_other_order_less_best_altermagnet_meV_per_magnetic_atom": -1.7}, "structure": {"cell": {"a": 4.124, "c": 20.44}, "sites": [["Gd", "2a", 0, 0, 0], ["Zn", "2c", "1/3", "2/3", 0.25], ["Zn", "4f", "1/3", "2/3", 0.6285], ["As", "2d", "1/3", "2/3", 0.75], ["As", "4f", "1/3", "2/3", 0.0848]], "relaxed_in": "r²SCAN", "starting_structure": "a calculated one, made by putting other elements into a structure from the Materials Project or the Crystallography Open Database and relaxing it with the learned potential PET-OMat"}, "ground_state": {"method": "r²SCAN", "program": "dft", "energy_above_hull_meV_per_atom": 0, "magnetic_order": "antiferromagnetic"}, "notes_on_the_results": {"notes": ["In the calculated order, spins are opposed in 2/3 of the Gd–Gd pairs at 4.12 Å. The real crystal's pattern can be another.", "It isn't an altermagnet, since a translation takes one spin's atoms to the other's, which makes the two spins' bands the same at every k-point. Of the orders that were searched, the best altermagnet lies 1.7 meV per Gd higher. That compares the best order of each sort on the structure and k-points of the search's rougher runs, and so leaves out what each gains by relaxing.", "The remaining notes are on the crystal's structure and ground state.", "In r²SCAN, a gap as narrow as this crystal's is often half the real one, or less."]}}